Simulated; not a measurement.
{"formula": "ZnInGaTe2S2", "space_group": "C2", "property": "orbital make-up of the electronic states", "method": {"name": "r²SCAN+rVV10, with Löwdin's projections of the states", "program": "our DFT code", "known_error": "In our tests on 61 crystals, our DFT code and VASP agreed within 0.05 eV on a centre and 1 point on a share nine times in ten, but another choice of orbitals often changes a share by 10 to 60% of itself, and typically moves a centre by 0.1 eV, or by 0.3 for an early metal's d and 0.7 for a metal's p."}, "notes": ["Our DFT code projects the states on free atoms' orbitals, made orthogonal by Löwdin's method, and our own script averages over energy, so counts and shares are approximate.", "A shell's centre is the mean energy of the middle 80% of its filled states, over all its element's atoms, and its marks are the means around their 10% and 90% points. Its count includes its share of the bonds, so a formally empty shell has one too.", "In our tests against measurement (in arXiv:1505.05245 and arXiv:2007.11150), r²SCAN put the d states of Zn and Cd 1.6 to 3.2 eV too high.", "Energies are from the valence-band top, and states are counted down to −17 eV. A shell may have gaps between its marks, so its centre is a mean and needn't be a level. Weight in a distant band can pull a mark far out, and the centre too.", "The shares of the highest filled and the lowest empty state are means over any states that are degenerate with them. Those within 0.3 eV can differ, since a flatter band nearby can outweigh that state.", "The rest of the states lies in shells that aren't named, such as most elements' outer s, or in no orbital, as between the atoms. Most metals' empty p shells aren't projected on, so their neighbours' counts and shares take in part of that weight.", "These states are calculated without spin–orbit coupling, which would split In 5p and Te 5p.", "The remaining notes are on the crystal's structure and ground state.", "The gap in r²SCAN+rVV10 is typically 20 to 30% too narrow, by our tests."], "values": {"filled_shells": {"Zn 3d": {"electrons_per_atom": 10.0, "centre_eV": -6.83, "lower_mark_eV": -7.0, "upper_mark_eV": -6.4}, "In 5s": {"electrons_per_atom": 1.0, "centre_eV": -6.23, "lower_mark_eV": -12.2, "upper_mark_eV": -3.4}, "In 5p": {"electrons_per_atom": 1.6, "centre_eV": null, "lower_mark_eV": null, "upper_mark_eV": -1.5}, "Ga 4s": {"electrons_per_atom": 1.0, "centre_eV": -7.52, "lower_mark_eV": -13.2, "upper_mark_eV": -4.2}, "Ga 4p": {"electrons_per_atom": 1.8, "centre_eV": null, "lower_mark_eV": null, "upper_mark_eV": -1.7}, "Te 5s": {"electrons_per_atom": 1.7, "centre_eV": -10.76, "lower_mark_eV": -11.6, "upper_mark_eV": -6.2}, "Te 5p": {"electrons_per_atom": 4.4, "centre_eV": -2.23, "lower_mark_eV": -5.2, "upper_mark_eV": -0.6}, "S 3p": {"electrons_per_atom": 4.8, "centre_eV": -3.04, "lower_mark_eV": -6.0, "upper_mark_eV": -1.2}}, "shares_within_0.3_eV_of_the_valence_band_top_percent": {"Te 5p": 80, "S 3p": 8, "Ga 4p": 3, "Te 5s": 3, "In 5p": 1, "Zn 3d": 1, "the rest": 3}, "shares_within_0.3_eV_of_the_conduction_band_bottom_percent": {"In 5s": 31, "Te 5p": 14, "S 3p": 12, "Ga 4p": 7, "In 5p": 5, "Te 5s": 2, "Ga 4s": 1, "the rest": 29}, "shares_of_the_highest_filled_state_percent": {"Te 5p": 76, "S 3p": 16, "Ga 4p": 2, "Te 5s": 2, "Zn 3d": 1, "In 5p": 1, "the rest": 2}, "shares_of_the_lowest_empty_state_percent": {"In 5s": 34, "Te 5p": 12, "Ga 4p": 9, "S 3p": 8, "In 5p": 5, "the rest": 32}}, "structure": {"cell": {"a": 8.082, "b": 10.972, "c": 5.886, "beta": 133.28}, "sites": [["Zn", "2a", 0, 0, 0], ["In", "2a", 0, 0.5076, 0], ["Ga", "2b", 0, 0.7772, 0.5], ["Te", "4c", 0.2146, 0.1536, 0.4738], ["S", "4c", 0.2259, 0.8799, 0.9693]], "relaxed_in": "r²SCAN+rVV10", "starting_structure": "a calculated one from the Open Quantum Materials Database"}, "ground_state": {"method": "r²SCAN+rVV10", "program": "our DFT code", "energy_above_hull_meV_per_atom": 62, "magnetic_order": "none"}, "notes_on_the_results": {"notes": ["Part of In 5p lies far down, among the s bands, which pull its lower mark down to −12.6 eV, and can pull its centre too, which comes out at −5.18 eV, so neither is given as a value.", "Part of Ga 4p lies far down, among the s bands, which pull its lower mark down to −12.6 eV, and can pull its centre too, which comes out at −5.61 eV, so neither is given as a value."]}, "run_times": {"this_property": ["Our DFT code, r²SCAN+rVV10 single point with density of states (7 atoms, 5×5×5 k-mesh, 11×11×11 k-mesh for the density of states): 35 s on 16 vCPUs (AMD EPYC)."]}}